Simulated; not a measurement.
{"formula": "AgSb2F12", "space_group": "P-1", "property": "Bader charges", "method": {"name": "r²SCAN+rVV10, with Bader's analysis of the density", "program": "our DFT code", "known_error": "In our tests on over 100 crystals, our DFT code's and VASP's mean charges of an element differed by 0.01 e in the median, and by about 0.3 e at most, in perchlorates, where our DFT code's match a calculation with all the electrons."}, "notes": ["A Bader charge is not an oxidation state: in a salt it's usually smaller, and in an alloy it also counts how the atoms share the space.", "Our own script averages the atoms' charges, and gives any maximum of the density on a bond between two like atoms of a non-metal or metalloid to those atoms.", "The values leave out spin–orbit coupling.", "The remaining notes are on the crystal's structure and ground state.", "Without a U, the gap in r²SCAN+rVV10 of a compound with moments on an open d shell can be several times too narrow.", "r²SCAN+rVV10 can choose the wrong magnetic order, or give one to a crystal that really has none."], "caution": "The crystal's structure or ground state is in some doubt; see the notes after the results.", "structure": {"cell": {"a": 5.009, "b": 5.343, "c": 8.516, "alpha": 76.8, "beta": 89.73, "gamma": 68.05}, "sites": [["Ag", "1a", 0, 0, 0], ["Sb", "2i", 0.2392, 0.5262, 0.7273], ["F", "2i", 0.1508, 0.2515, 0.2742], ["F", "2i", 0.1736, 0.2761, 0.6275], ["F", "2i", 0.1991, 0.2896, 0.9353], ["F", "2i", 0.3068, 0.7428, 0.8704], ["F", "2i", 0.3091, 0.7526, 0.546], ["F", "2i", 0.3623, 0.6955, 0.2214]], "relaxed_in": "r²SCAN+rVV10", "starting_structure": "a measured one from the Crystallography Open Database"}, "values": {"mean_charges_e": {"Ag": 1.38, "Sb": 3.39, "F": -0.68}, "mean_basin_volumes_Å3": {"Ag": 14.8, "Sb": 8.3, "F": 14.5}}, "ground_state": {"method": "r²SCAN+rVV10", "program": "our DFT code", "energy_above_hull_meV_per_atom": 0, "magnetic_order": "antiferromagnetic", "kind_of_order_is_decided_in_this_method": false}, "notes_on_the_results": {"notes": ["The remaining notes are on the crystal's structure and ground state.", "Its volume ends 7% smaller than in the measured structure from which it began. The calculation leaves out thermal and zero-point expansion.", "The magnetic order is undecided, since the lowest states are too close to rank with confidence.", "The gap depends on the order: in r²SCAN+rVV10 and on the same k-points, another state, with a net moment of 1.0 μB per formula unit, has a gap that is 0.10 eV narrower."]}, "run_times": {"this_property": ["Our DFT code, r²SCAN+rVV10 single point with Bader charges (30 atoms, 112 k-points, spin-polarised): 79 s on 16 vCPUs (AMD EPYC)."]}}